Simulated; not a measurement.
{"formula": "Nb2GaN", "space_group": "P6_3/mmc", "property": "optical response and colour of a metal", "method": {"name": "r²SCAN", "program": "dft", "known_error": "In our tests on 21 metals, its reflectance near 633 nm missed the measured one by 4 percentage points in the median, but by 19 to 28 in copper, TiN and AuAl₂, and in an earlier test by 38 in VN."}, "notes": ["The spectrum is that of independent particles, without local fields or spin–orbit coupling. The free electrons' damping isn't calculated, but taken as 0.1 eV. The transitions between bands are smeared by 0.1 eV, and their lifetimes, which would smooth peaks and dips, are left out.", "A reflectance is a flat surface's at normal incidence, and the colour is that of its mirror reflection in daylight. They and ε are means over polarisations. The film is free-standing and has that mean ε, and the sunlight is AM1.5G. The sphere is far smaller than the wavelength, and a value for a range is a mean over photon energy.", "The lowest plasmon is taken as the first energy at which ε₁ rises through zero with an ε₂ under 2, or under 5 if that zero is sharp. The strongest peak of energy loss can lie far higher. Over 8 eV ε₁ often grazes zero, so the plasmon can be many eV wide, and another zero could have counted. Its energy hasn't been tested against measurement."], "structure": {"cell": {"a": 2.984, "c": 14.337}, "sites": [["Nb", "4f", "1/3", "2/3", 0.5953], ["Ga", "2c", "1/3", "2/3", 0.25], ["N", "2a", 0, 0, 0]], "relaxed_in": "r²SCAN", "starting_structure": "a calculated one from the Open Quantum Materials Database"}, "values": {"unscreened_plasma_energy_of_free_electrons_eV": 3.12, "least_unscreened_plasma_energy_over_polarisations_eV": 2.76, "polarisation_of_plasmon_and_onset": "across c", "lowest_plasmon_eV": 17.0, "interband_onset_eV": null, "reflectance_percent": {"450 nm": 57, "550 nm": 57, "633 nm": 57, "650 nm": 57}, "permittivity_at_633_nm": {"ε1": 11, "ε2": 34}, "interband_ε2": {"0.5 eV": 24, "0.75 eV": 34, "1 eV": 26, "1.25 eV": 26, "1.5 eV": 24, "2 eV": 33, "3 eV": 17, "5 eV": 10}, "colour_CIELAB": {"L*": 80, "a*": 0, "b*": 0, "C*": 1}, "sunlight_absorbed_by_an_opaque_piece_percent": 45, "daylight_through_a_10_nm_film_percent": 14, "width_of_hyperbolic_range_eV": 0.0, "absorption_of_a_small_sphere_in_water_um2_per_um3": {"400 to 700 nm": 9.2, "700 to 1350 nm": 3.5}, "mean_interband_ε2_from_800_to_2500_nm": 27}, "ground_state": {"method": "r²SCAN", "program": "dft", "energy_above_hull_meV_per_atom": 82, "magnetic_order": "none"}, "notes_on_the_results": {"notes": ["The free electrons' plasma energy is 3.12 eV (3.3 across c and 2.8 along c). The plasmon is given for light polarised across c, where the crystal conducts best. That polarisation's ε₁ first rises through zero at 0.51 eV, but with an ε₂ of 37 that is too damped to count as a plasmon. The lowest zero that is sharp, or has little loss, is the plasmon at 17.00 eV.", "Up to 8 eV, the mean ε₂ of the transitions between bands has local peaks of 36 at 0.8 eV, 34 at 2.0 eV and 13 at 6.1 eV. For light polarised across c, the ε₂ of the transitions between bands is already over 1 at 0.3 eV, the lowest energy that is looked at, so no onset is given. A clear window, in which it stays under 1 just above the plasmon, is looked for only where the plasmon lies under 5 eV.", "At 633 nm, by axis, ε is 11 + 42i across c and 11 + 19i along c. Depending on the polarisation, it reflects 62% across c and 47% along c, a contrast of 15 points.", "The absorption of a small sphere of it in water has no strong, clear peak between 0.5 and 5 eV, but rises to 42 μm² per μm³ by 5 eV. The sphere's plasmon needs ε₁ near −3.5 and a small ε₂.", "From 2.30 eV to 4.67 eV, ε₁ is negative for one polarisation and positive for another, and that is the widest of several such stretches. But to count as hyperbolic it has to be larger in size than ε₂ in both, and no such range is 0.05 eV wide. Within that stretch it comes nearest at 2.92 eV, where ε is −12 + 21i across c and 9.0 + 16i along c."]}, "run_times": {"this_property": ["r²SCAN single point with independent-particle optics (8 atoms, 675 k-points, 100 bands, k·p interpolation between the k-points): 53 s on 4 vCPUs (AMD EPYC)."]}}